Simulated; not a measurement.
{"formula": "Sc2ZrP", "space_group": "Cmcm", "property": "Bader charges", "method": {"name": "r²SCAN, with Bader's analysis of the density", "program": "our DFT code", "known_error": "In our tests on over 100 crystals, our DFT code's and VASP's mean charges of an element differed by 0.01 e in the median, and by about 0.3 e at most, in perchlorates, where our DFT code's match a calculation with all the electrons."}, "notes": ["A Bader charge is not an oxidation state: in a salt it's usually smaller, and in an alloy it also counts how the atoms share the space.", "Our own script averages the atoms' charges, and gives any maximum of the density on a bond between two like atoms of a non-metal or metalloid to those atoms.", "Electrons between the atoms, as in an electride, count as an atom's unless the density has a maximum there."], "caution": "The crystal's structure or ground state is in some doubt; see the notes after the results.", "structure": {"cell": {"a": 3.643, "b": 10.575, "c": 8.324}, "sites": [["Sc", "8f", 0, 0.1408, 0.048], ["Zr", "4c", 0, 0.4356, 0.25], ["P", "4c", 0, 0.7416, 0.25]], "relaxed_in": "r²SCAN", "starting_structure": "a calculated one from the Alexandria database"}, "values": {"mean_charges_e": {"Sc": 1.22, "Zr": -0.25, "P": -2.2}, "mean_basin_volumes_Å3": {"Sc": 13.2, "Zr": 27.9, "P": 25.9}}, "ground_state": {"method": "r²SCAN", "program": "our DFT code", "energy_above_hull_meV_per_atom": 17, "magnetic_order": "antiferromagnetic"}, "notes_on_the_results": {"notes": ["The remaining notes are on the crystal's structure and ground state.", "Only some starts reach its moments, and DFT often gives such a metal moments that the real one lacks, so this one's may not be real."]}, "run_times": {"this_property": ["Our DFT code, r²SCAN single point with Bader charges (16 atoms, 288 k-points, spin-polarised): 2.1 min on 16 vCPUs (AMD EPYC)."]}}